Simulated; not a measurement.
{"formula": "Bi2AsS2", "space_group": "C2/m", "property": "point defect", "of": {"defect": "F on S's site", "site": ["S", "4i", 0.3317, 0, 0.4211]}, "method": {"name": "r²SCAN+rVV10 supercell at one k-point, searched from several starting structures in PBEsol, corrected for its size, and set against HSE06's band edges", "program": "VASP 6.6.1, with our DFT code for the band edges and the permittivity, and pydefect 0.10.1 for the correction", "known_error": "Twenty donors' levels were 0.15 eV from measured ones on average, but the seven deeper than 0.1 eV were 0.4 off and the worst 1.4; formation energies were 0.5 eV off for Schottky and Frenkel pairs, nearly all in halides, and a like calculation of neutral oxygen vacancies was 0.8 eV off."}, "notes": ["F₂ is taken as no richer than at 1000 K and 1 bar, and all else is at 0 K.", "The remaining notes are on the crystal's structure and ground state.", "Without spin–orbit coupling, the gap in r²SCAN+rVV10 of a compound of Pb, Bi or Po can be far wider than the real one, as it is in PbTe and Bi₂Te₃.", "With spin–orbit coupling a gap in r²SCAN+rVV10 is usually too narrow, so it needn't be nearer the real one than the gap without."], "caution": "Some of these results are doubtful; see the notes after them.", "structure": {"cell": {"a": 10.841, "b": 4.057, "c": 12.699, "beta": 112.94}, "sites": [["Bi", "4i", 0.087, 0, 0.3975], ["Bi", "4i", 0.2736, 0, 0.8331], ["As", "4i", 0.1152, 0, 0.0088], ["S", "4i", 0.3317, 0, 0.4211], ["S", "4i", 0.4737, 0, 0.7634]], "relaxed_in": "r²SCAN+rVV10", "starting_structure": "a calculated one, made by putting other elements into a structure from the Materials Project or the Crystallography Open Database and relaxing it with the learned potential PET-OMat"}, "values": {"host_band_gap_eV": 0.68, "stable_charges": [1, -1], "further_charges_may_be_stable": true, "transition_levels": [{"charges": "+1/-1", "above_valence_band_eV": 0.62, "below_conduction_band_eV": 0.05}], "formation_energy_with_fermi_level_at_valence_band_top_eV": {"+1": 0.32, "-1": 1.56}, "formation_energy_with_fermi_level_in_mid_gap_eV": 0.65, "growth_for_these_energies": {"favours_the_defect": "most", "chemical_potentials_from_elements_at_0_K_eV": {"F": -3.53, "S": -0.69}, "in_equilibrium_with": ["the phases into which the crystal would decompose, in its place", "elemental As", "solid BiAs (structure by analogy)", "solid Bi₂S₃ from the Materials Project", "solid BiF₃ from the Materials Project"]}}, "ground_state": {"method": "r²SCAN+rVV10", "program": "our DFT code", "energy_above_hull_meV_per_atom": 15, "magnetic_order": "none"}, "notes_on_the_results": {"notes": ["Charges from +1 to −1 were calculated, in a supercell of 50 atoms whose images lie 10.8 Å apart. There, at one mean-value k-point, away from Γ, VASP relaxed twelve defect structures with PBEsol, and then, with r²SCAN+rVV10, the best at each charge that the defect held. A relaxation stops, often at its first step in the second functional, once it is predicted to gain under 4 meV more in the first or 8 meV in the second, and that gain is counted. One that runs out of steps may have up to 50 meV left. The size correction (after Kumagai and Oba) uses a static permittivity of 17 to 65 by axis, from our DFT code's perturbation theory with r²SCAN. That functional gives this crystal a direct gap of only 0.53 eV, so the permittivity is a rough one, from a coarse k-mesh that avoids the points of high symmetry. Of two sites it is on the one that is lowest at a charge of +1, by 0.01 eV in PBEsol. Its other charges were started only there, and on another site its levels may differ.", "Aligned by the mean electrostatic potential, HSE06's valence-band top lies 0.13 eV below r²SCAN+rVV10's, and its conduction-band bottom 0.12 eV above r²SCAN+rVV10's, whose gap is 0.42 eV with the supercell's settings. Spin–orbit coupling is left out, and may narrow that gap by up to about 1 eV. Unless it is said below, a deep level stays put while those edges move, so its depth changes by that edge's shift.", "The level (+1/−1) takes more than one electron at once, but there the charge 0 lies 0.05 eV higher by a hydrogen-like estimate, so near that a negative U isn't shown.", "At a charge of +1, it has 3 Bi at 2.17 to 2.86 Å, where S had 3 Bi at 2.55 to 2.94 Å, and lies 0.7 Å off the site. At a charge of −1, it has 3 Bi at 2.43 to 2.62 Å, where S had 3 Bi at 2.55 to 2.94 Å, and lies 0.7 Å off the site.", "These energies put the crystal 15 meV per atom above its competing phases of other formulas, which is within the functional's error, so it is taken as level with them, which narrows the chemical potentials' range or fixes them.", "The level (+1/−1) lies so near the conduction-band bottom that the charge −1 may not be stable. Only the nearest neighbours are listed, so longer bonds may be left out."]}, "run_times": {"this_property": ["Our DFT code, r²SCAN single point, 2 runs (10 atoms): 8 s (36 k-points) and 12 s (180 k-points) on 4 vCPUs (Intel Xeon).", "Our DFT code, r²SCAN single point with band energies, 3 runs (10 atoms): from 14 s (100 k-points, bands at 4 k-points) to 22 s (108 k-points, bands at 39 k-points) on 4 vCPUs, summing to 58 s.", "Our DFT code, HSE06 single point with band energies (10 atoms, 100 k-points, bands at 5 k-points): 4.3 min on 16 vCPUs (AMD EPYC).", "Our DFT code, r²SCAN DFPT permittivity and Born charges with their ground state (10 atoms, 40 k-points): 2.0 min on 16 vCPUs (AMD EPYC).", "Our DFT code, r²SCAN DFPT Γ-point phonons with their ground state (10 atoms, 40 k-points): 7.0 min on 16 vCPUs (AMD EPYC).", "pydefect, finite-size charge corrections, 11 runs: 2 to 3 s each on 4 vCPUs (AMD EPYC), summing to 24 s.", "Its runs, timed or not, include those on the perfect crystal, and any on an element, but not those behind its hull of competing phases."]}}